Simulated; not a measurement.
{"formula": "Mg8Pt", "space_group": "I4/mmm", "property": "Bader charges", "method": {"name": "r²SCAN, with Bader's analysis of the density", "program": "our DFT code", "known_error": "In our tests on over 100 crystals, our DFT code's and VASP's mean charges of an element differed by 0.01 e in the median, and by about 0.3 e at most, in perchlorates, where our DFT code's match a calculation with all the electrons."}, "notes": ["A Bader charge is not an oxidation state: in a salt it's usually smaller, and in an alloy it also counts how the atoms share the space.", "Our own script averages the atoms' charges, and gives any maximum of the density on a bond between two like atoms of a non-metal or metalloid to those atoms.", "Electrons between the atoms, as in an electride, count as an atom's unless the density has a maximum there.", "The values leave out spin–orbit coupling."], "caution": "Some of these results are doubtful; see the notes after them.", "values": {"mean_charges_e": {"Mg": null, "Pt": -5.55}, "mean_basin_volumes_Å3": {"Mg": 13.5, "Pt": 63.2}, "electrons_outside_the_atoms_per_formula_unit": null}, "structure": {"cell": {"a": 9.784, "c": 3.806}, "sites": [["Mg", "8h", 0.3484, 0.3484, 0], ["Mg", "8i", 0.3284, 0, 0], ["Pt", "2a", 0, 0, 0]], "relaxed_in": "r²SCAN", "starting_structure": "a calculated one from the Alexandria database"}, "ground_state": {"method": "r²SCAN", "program": "our DFT code", "energy_above_hull_meV_per_atom": 68, "magnetic_order": "none"}, "notes_on_the_results": {"notes": ["The density has maxima away from the nuclei, whose 1.13 electrons per formula unit belong to no atom.", "Some are so faint that a small change of the density could remove them. Mg has +0.83 e with them and about +0.69 without, so its charge is not settled.", "The basins leave out 6% of the cell, where the density is under 0.001 electrons per bohr³ or belongs to no atom."]}, "run_times": {"this_property": ["Our DFT code, r²SCAN single point with Bader charges (9 atoms, 648 k-points): 1.9 min on 4 vCPUs (Intel Xeon)."]}}